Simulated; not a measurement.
{"formula": "ScO", "space_group": "R-3m", "property": "relaxed structure and formation energy", "method": {"name": "r²SCAN", "program": "dft", "known_error": "On oxides and halides in our tests, it missed measured formation enthalpies by 0.07 eV per atom and volumes by 1% on average. Its competing phases and elements may have used any of our builds. Put on one zero, their energies agreed within 0.13 meV per atom in nine of ten, but about one magnetic run in fifty ended in another state."}, "notes": ["A learned potential took the relaxation's first steps, and DFT finished it. No distortion of lower symmetry was looked for, except any that an order of spins or orbitals brings, so the crystal may be unstable against one.", "The hull is built from a list of measured and predicted phases of these elements, in the same method. Most of those were relaxed by a learned potential and then loosely by DFT, which in a few left the potential's cell as it was.", "In our tests the cohesive energies of 22 transition metals missed by 0.4 eV per atom on average, and a compound carries its elements' errors in proportion.", "A label such as Sc1 counts that element's sites, in the structure's order.", "The formation energy is relative to hcp Sc (ferromagnetic in r²SCAN, unlike the real metal; the moments lower that metal by about 40 meV per Sc atom) and O₂ molecules."], "caution": "Some of these results are doubtful; see the notes after them.", "values": {"formation_energy_eV_per_atom": -3.115, "energy_above_hull_meV_per_atom": 100, "cohesive_energy_eV_per_atom": 6.55, "band_gap_eV": 0.0, "states_at_fermi_level_per_eV_per_atom": 0.17, "unenhanced_sommerfeld_coefficient_mJ_per_K2_per_mol_of_atoms": 0.4, "density_g_per_cm3": 3.56, "volume_Å3_per_atom": 14.22, "magnetic_order": "none", "dimensions_of_bonding": 3, "is_polar": false, "nearest_neighbours_Å": {"Sc–O": 2.03}, "neighbours": {"Sc1": "2 O at 2.03 Å (180° apart) and 6 Sc at 3.29 Å", "Sc2": "6 O at 2.15 Å [ScO₆ octahedron, angles 80 to 100°]", "O": "4 Sc (1 at 2.03 and 3 at 2.15 Å)"}, "lowest_mixture_of_other_formulas": [{"formula": "Sc2O3", "space_group": "Ia-3", "share_of_atoms": 0.833, "formation_energy_eV_per_atom": -3.857, "structure_is_from": "the Materials Project"}, {"formula": "Sc", "share_of_atoms": 0.167}], "energy_above_that_mixture_meV_per_atom": 100}, "structure": {"cell": {"a": 3.291, "c": 18.194}, "sites": [["Sc", "3a", 0, 0, 0], ["Sc", "3b", 0, 0, 0.5], ["O", "6c", 0, 0, 0.1117]], "relaxed_in": "r²SCAN", "before_relaxation": {"source": "a calculated one from the Alexandria database", "space_group": "R-3m", "cell": {"a": 3.319, "c": 18.255}, "sites": [["Sc", "3a", 0, 0, 0], ["Sc", "3b", 0, 0, 0.5], ["O", "6c", 0, 0, 0.1116]]}}, "notes_on_the_results": {"notes": ["The states at the Fermi level are averaged over about 0.1 eV. Its bands overlap so little that this average may be what gives it most of them, so they and the Sommerfeld coefficient are only rough.", "Through its 2 O, Sc1 shares corners with 6 Sc (Sc–O–Sc 118°). Through its 6 O, Sc2 shares edges with 6 Sc, and corners with 6 Sc (Sc–O–Sc 118°).", "Another structure of this formula, one from the Materials Project in space group Fm-3m, lies 2 meV per atom below the crystal, which counts as a tie, and its volume is about 23% smaller.", "No lower state came from starting with parallel or opposed spins.", "It has no gap, as the valence and conduction bands overlap, by at least 0.20 eV.", "Its bands, in r²SCAN, touch or overlap only slightly, and that functional can close a real gap."]}, "run_times": {"relaxation_and_ground_state": ["The learned potential PET-MAD, first guess at the structure, which DFT may not use (4 atoms): 11 s on 4 vCPUs (Intel Xeon).", "r²SCAN single point, 9 runs: from 4 s (4 atoms, 432 k-points, spin-polarised, light settings) to 11 s (8 atoms, 196 k-points, spin-polarised, light settings) on 4 vCPUs (AMD EPYC), summing to 58 s.", "r²SCAN relaxation, 2 runs (4 atoms): 8 s (722 k-points, 4 steps) and 9 s (432 k-points, 6 steps) on 4 vCPUs (AMD EPYC).", "r²SCAN relaxation (4 atoms, 4,000 k-points, 4 steps): 7 s on 16 vCPUs (AMD EPYC).", "r²SCAN single point with band energies, 3 runs (4 atoms, 864 k-points): from 5 s (bands at 45 k-points) to 7 s (bands at 396 k-points) on 4 vCPUs (AMD EPYC), summing to 17 s.", "r²SCAN single point with band energies (4 atoms, 864 k-points, bands at 1,516 k-points): 7 s on 16 vCPUs (AMD EPYC).", "Together these used 11 vCPU-minutes."]}}